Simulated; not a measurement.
{"title": "Selective deposition: MoO₂Cl₂ [dichlorodioxomolybdenum] on a layer of the inhibitor OctPO₃H₂ [octylphosphonic acid] on amorphous SiO₂ with 4.1 OH per nm²", "layer": {"each_molecule_binds_by": "OctPO₃H₂ + OH* → PC₈H₁₈O₃* + H₂O", "molecules_in_the_full_cell": 6, "molecules_per_nm2": 4.1, "note": "The layer is taken as given here, whether or not it would form and last at a process's temperature."}, "notation": "A star marks what is bound to the surface, and an inhibitor's group is written as its formula in square brackets.", "series": [{"series": "Selective deposition: MoO₂Cl₂ [dichlorodioxomolybdenum] on a layer of OctPO₃H₂ [octylphosphonic acid] on each surface", "what_changes": "the surface"}, {"series": "Selective deposition: each precursor on a layer of OctPO₃H₂ [octylphosphonic acid] on amorphous SiO₂ with 4.1 OH per nm²", "what_changes": "the precursor"}, {"series": "Selective deposition: MoO₂Cl₂ [dichlorodioxomolybdenum] on a layer of each inhibitor on amorphous SiO₂ with 4.1 OH per nm²", "what_changes": "the inhibitor"}], "method": {"slab": "The slab was cut from a glass that the learned potential PET-MAD-S 1.6 quenched from the melt, and that r²SCAN+rVV10 relaxed to zero stress. Its lower part is held, and the cut bonds there are capped with H or OH. That potential chose which silanols to condense, and annealed the top, and r²SCAN+rVV10 then chose among several forms. Learned potentials proposed the layer's packing. For this record DFT relaxed all but the 34 held atoms of the slab's 269 (Si₂₉P₆C₄₈H₁₁₄O₇₂), in a periodic cell of 12.05 by 12.04 Å at 91° (1.45 nm²) that is 35 Å high. Those atoms and that height are the full layer's.", "dft": "Plane-wave PAW DFT, with a cutoff of 540 eV (around which the plane waves fade out), the Γ point alone, Gaussian smearing of 0.01 eV and a dipole correction. Each gas is one molecule in a box, at the same cutoff. Structures were converged on r²SCAN+rVV10's own forces, to 0.05 eV/Å, or at worst 0.1, unless a doubt says otherwise, by our optimiser, in which a learned potential only chooses the next point. Each energy is then a single point with a search for lower electronic states, magnetic ones included. The values in HSE06-D3(BJ), optB88-vdW, rev-vdW-DF2 and ωB97M-V are such single points on r²SCAN+rVV10's structures, and not those methods' own minima or saddles.", "search": "The structures were proposed by the potential PET-MAD (PET-MAD-S 1.6, learned from r²SCAN without spin), with D3(BJ) added. For binding, the whole precursor was dropped on the layer from up to 40 starts, and the lowest were briefly annealed with the layer. A reaction's own start counts as bound too, unless the potential's way in to it has a hump that would hinder it. A lower start behind such a hump is noted, or listed as a reaction if it binds by over 1.8 eV. Each search's energies count from the lowest, in DFT, of a few forms of the layer alone, among them any lower one that it had itself made. These reactions were searched, unless a note says otherwise: up to three sorts with the face itself, at the roomiest places that the layer leaves, and the likeliest of a few sorts of attack on the inhibitor. For each, the precursor was lowered into the layer from up to 40 starts, held with its bonds half made, and annealed. The lowest structures were climbed to saddles, or scanned along those bonds. Where the top was low, the precursor was also drawn back out by stages, to look for a higher point on its way in. DFT then converged the best path's top and its products, but didn't follow the path between them. A saddle has a negative curvature in DFT along the reacting bonds, and may have soft unstable motions besides. Where none was reached, the top is a structure that springs held, without the springs' energy, which can lie above or below the true saddle. Where the way in has a top too, the values are for the one whose free energy at 500 K is estimated to be higher, and each rate takes whichever is higher by its own method and temperature. A second learned potential also annealed some of the best structures, and its structure is used where DFT found that clearly lower. A lower pose or path, or another reaction altogether, may exist.", "states": "All of these are r²SCAN+rVV10's, unless a key names another method. An atom's number is its place in the cell, and a bonded neighbour is any atom within about 1.3 times the sum of the covalent radii, which at a saddle can be a mere contact. Energies count from the surface before the step, with any arriving gas far away. A slab's gap and edges are those of the whole thin slab at its k-points, surface states and underside included, so they aren't the material's own. The dipole is the whole cell's, and is positive where its positive end is on top. The room above a site is the mean distance to the inhibitors' nearest heavy atom from points 1.5, 3 and 4.5 Å above it, each counted up to 6 Å. Positions are those of the precursor and the atoms that hold it, with the vacuum along +z.", "rates": "Rates are by transition-state theory, from each named method's energies on r²SCAN+rVV10's structures, with a value for each temperature. The spread is the range of the methods' logarithms. rev-vdW-DF2 and optB88-vdW are close kin, so their agreement shows little. Gases are ideal, with their translation, rigid rotation, symmetry number and spin. Calculated vibrations are r²SCAN+rVV10's harmonic ones, of the whole molecule and of the surface's light atoms that it engages. A small imaginary one counts as real, and any under 50 cm⁻¹ is raised to that. Estimated vibrations come from a rule of ours, which turns a gas's rigid motions into soft vibrations and is fitted to calculated ones, so their prefactors are only typical ones. On 919 calculated states, most of them outside that fit, it misses the free energy's thermal part by 12% on average (about 13-fold in a rate at 280 °C), and by far more with bulky ligands, so it's shifted to match a like calculated state where there is one. Every site is taken to cover 0.2 nm², to match the calculated one, to ignore its neighbours and to trap each molecule that strikes it while it's empty. Desorption follows from that by detailed balance. “At once” marks a constant over kT/h, about 10¹³ s⁻¹, where this theory fails and no spread is given. A reaction's rate is how fast an unreacted site is converted for good, if that were its only reaction. A product can fall back until its by-product leaves, or until a further step uses it up, which is assumed to take a second. Only the time that a site spends unreacted is counted, so a rate can exceed that step's. The rate includes the wait for a molecule, so it can't exceed the collisions, and methods that all reach that limit may still differ on the barrier. Tunnelling, other conformers and a weakly bound molecule's free gliding are left out, so the spread isn't the whole error. These are single steps on an ideal face, and not rates of growth. An unbonded top on the way in has a loose molecule's estimate, plus 0.14 eV at 500 K, which is the mean excess of six such tops' own vibrations on oxides."}, "known_errors": ["This method's transition states missed our check against measurements: r²SCAN+rVV10 put 18 of 19, mostly of small molecules on silicon and metals, lower against the gas than experiments do, and was off by 0.38 eV on average (76% of their mean size, or 3.7 decades in a rate at 250 °C), and rev-vdW-DF2 by 0.30 eV (59%). A second check judged r²SCAN+rVV10's mean errors by pass marks that we fixed beforehand. Its measurements are mostly of small molecules, and its desorptions mostly of weakly bound ones, near 200 K. The 55 free-energy barriers to desorption from metals were 22% off, mostly too high, which passes, but is no better than guessing one value for all (rev-vdW-DF2 was 30% off, mostly too low, and misses). Without Au and Ag r²SCAN+rVV10's error is 32%, which would miss. The 31 on bare oxides and graphite were 18% off, which passes (rev-vdW-DF2 was 29% off, and misses). The 20 prefactors of desorption were 1.5 decades off, mostly too high, which only just passes, but is no better than guessing one value for all. The 16 free-energy barriers to a first reaction on metals were 26% off, mostly too low, which misses (rev-vdW-DF2 was 26% off, mostly too low, and misses). The 14 free-energy barriers to a layer's decomposition on metals were 51% off, mostly too high, which misses, and is no better than guessing one value for all (rev-vdW-DF2 was 50% off, and misses). The worst was four times too high, in a perfect layer that left its fragments no free site, and 3 more layers gave no value. The 10 chances that a precursor reacts at a collision were 4.2 decades off, too high in 8, which misses, and is no better than guessing one value for all (rev-vdW-DF2 was 4.0 decades off, too high in 8, and misses). About half of those references are our estimates from the dose that saturates a face, whereas the calculation is for its best site. The 12 chances that H₂ or CH₄ reacts at a collision with a metal were 1.6 decades off, too high in 12, which passes (rev-vdW-DF2 was 1.0 decades off, too high in 10, and passes). The 43 full layers' densities were 27% off, which misses. On metals the outcome was right for 42 of 43 molecules that react on heating, and 18 of 27 that leave whole, which misses. Another 5 of its slowest cases hadn't ended. No rate was checked for a precursor of Mo, Ru or Hf, on a native oxide, or for any precursor on a layer.", "The layer is one packing in a small periodic cell, on an ideal slab, and a missing molecule repeats in every cell. A real layer has a range of gaps, and boundaries and dirt, and can spread aside to make room. A co-reactant can also change it, as by hydrolysing a silane's remaining ligands. So these numbers don't say whether a real film grows. No barrier in a layer has been checked against a measurement.", "Forty cases on layers were searched again, from another seed and with twice the effort. In r²SCAN+rVV10, 76 bound states moved by 0.06 eV on average (5% of the binding), and three were lower by 0.2 to 0.9 eV. 126 reactions' tops moved by 0.15 eV (13% of their mean distance from the gas's level): 12 were lower by 0.2 to 1.3 eV, and 14 higher by 0.2 to 1.0. So the fastest rate at 250 °C moved over a hundredfold on 17 of 75 faces. Both searches share their potentials and their rules for sites, and can miss the same path.", "Outside the rates, energies are electronic ones, extrapolated to no smearing, with no zero-point, thermal or entropy terms and no spin–orbit coupling. They hold for this slab and coverage, and the slab's size wasn't varied for this case.", "These are calculated steps on ideal slabs, and no forecast of whether or where a film grows, even where the methods agree. A rule that we built on such steps called 22 of 50 published cases of selective deposition rightly (44%), where always saying “no selectivity” gets 25.", "The SiO₂ slab isn't in its lowest form. The values here count from the slab as it was prepared, unless they say otherwise."], "doubts": ["This is one patch of 1.5 nm² of one glass, whose sites differ from each other and from other patches'. It has strained small rings, and hollows about 5 Å deep."], "on_the_full_layer": {"the_layer_alone": {"room_above_the_roomiest_site_Å": 2.6, "gap_eV": {"r²SCAN+rVV10": 5.5, "HSE06-D3(BJ)": 6.57}, "band_edges_from_the_vacuum_eV": {"r²SCAN+rVV10": {"highest_filled": -6.57, "lowest_empty": -1.07}, "HSE06-D3(BJ)": {"highest_filled": -7.35, "lowest_empty": -0.78}}, "dipole_e_Å": 0.19}, "binding": {"value": {"quantity": "adsorption energy of the whole precursor, which is negative where it binds", "eV": {"r²SCAN+rVV10": -0.52, "HSE06-D3(BJ)": -0.58, "optB88-vdW": -0.63, "rev-vdW-DF2": -0.44, "ωB97M-V": -0.56}, "agreement": "The slab's 5 methods with dispersion agree on the sign, and span 0.19 eV, or 37% of r²SCAN+rVV10's value."}, "held_by": "no bond or hydrogen bond, going by distances", "shortest_distances_Å": {"its Mo to an inhibitor's H": 3.14}, "height_of_its_Mo_above_the_undisturbed_layer's_highest_heavy_atom_Å": 0.0, "bader_charge_of_the_bound_molecule_e": -0.01}, "reactions": [{"sort": "an attack at the inhibitor's own O–H", "equation": "[C₈H₁₇O₃P]H* + MoO₂Cl₂ → [C₈H₁₇O₃P]MoO₂Cl* + HCl"}], "not_searched": ["The layer leaves no site for exchange of its Cl with the face's O–H."], "rates": {"celsius": [250, 400, 550], "gas_pressure_Pa": 10, "log10_collisions_with_a_site_per_second": [4.2, 4.2, 4.1], "the_whole_molecule": {"vibrations": "estimated", "entropy_of_adsorption_J_per_mol_K_at_400_C_and_1_bar": -163, "desorption": {"log10_rate_constant_per_second": {"r²SCAN+rVV10": [12.7, "at once", "at once"], "rev-vdW-DF2": ["at once", "at once", "at once"], "optB88-vdW": [11.7, 12.8, "at once"], "HSE06-D3(BJ)": [12.2, "at once", "at once"], "ωB97M-V": [12.4, "at once", "at once"]}}, "log10_share_of_sites_taken_if_it_did_not_react": {"r²SCAN+rVV10": [-8.5, -9.4, -10.0], "rev-vdW-DF2": [-9.3, -10.0, -10.5], "optB88-vdW": [-7.5, -8.6, -9.3], "HSE06-D3(BJ)": [-8.0, -9.0, -9.6], "ωB97M-V": [-8.2, -9.2, -9.8], "spread": [1.8, 1.4, 1.2]}}, "reactions": [{"equation": "[C₈H₁₇O₃P]H* + MoO₂Cl₂ → [C₈H₁₇O₃P]MoO₂Cl* + HCl, where the inhibitor's group is in square brackets", "vibrations": "calculated and estimated", "over_its_transition_state_from_the_bound_molecule": {"log10_prefactor_per_second_at_400_C": 11.5, "arrhenius_activation_energy_eV_at_400_C": {"r²SCAN+rVV10": 0.7, "rev-vdW-DF2": 0.91, "optB88-vdW": 0.84, "HSE06-D3(BJ)": 0.81, "ωB97M-V": 0.7}, "log10_rate_constant_per_second": {"r²SCAN+rVV10": [4.8, 6.3, 7.2], "rev-vdW-DF2": [2.8, 4.7, 5.9], "optB88-vdW": [3.4, 5.2, 6.4], "HSE06-D3(BJ)": [3.7, 5.5, 6.6], "ωB97M-V": [4.8, 6.3, 7.2], "spread": [2.0, 1.6, 1.3]}}, "log10_reverse_rate_constant_per_second": {"r²SCAN+rVV10": [11.1, 11.6, 11.9], "rev-vdW-DF2": [11.1, 11.6, 11.9], "optB88-vdW": [10.8, 11.3, 11.7], "HSE06-D3(BJ)": [10.9, 11.4, 11.7], "ωB97M-V": [10.3, 10.9, 11.3], "spread": [0.8, 0.7, 0.6]}, "desorption_of_its_by_product": {"log10_prefactor_per_second_at_400_C": 15.9, "arrhenius_activation_energy_eV_at_400_C": {"r²SCAN+rVV10": 0.64, "rev-vdW-DF2": 0.53, "optB88-vdW": 0.67, "HSE06-D3(BJ)": 0.52, "ωB97M-V": 0.65}, "log10_rate_constant_per_second": {"r²SCAN+rVV10": [9.7, 11.1, 12.0], "rev-vdW-DF2": [10.8, 12.0, 12.7], "optB88-vdW": [9.5, 10.9, 11.8], "HSE06-D3(BJ)": [10.9, 12.0, 12.7], "ωB97M-V": [9.6, 11.1, 11.9], "spread": [1.4, 1.1, 0.9]}}, "log10_chance_that_a_colliding_molecule_reacts_before_it_leaves": {"r²SCAN+rVV10": [-9.4, -7.9, -7.1], "rev-vdW-DF2": [-11.2, -9.6, -8.7], "optB88-vdW": [-9.6, -8.1, -7.3], "HSE06-D3(BJ)": [-8.7, -7.8, -7.2], "ωB97M-V": [-8.4, -7.3, -6.8], "spread": [2.8, 2.3, 1.9]}, "log10_rate_per_site_per_second": {"r²SCAN+rVV10": [-5.2, -3.7, -3.0], "rev-vdW-DF2": [-7.0, -5.5, -4.6], "optB88-vdW": [-5.4, -3.9, -3.2], "HSE06-D3(BJ)": [-4.5, -3.6, -3.1], "ωB97M-V": [-4.1, -3.2, -2.6], "spread": [2.9, 2.3, 2.0]}}]}}, "on_the_layer_with_one_molecule_missing": {"the_layer_alone": {"room_above_the_roomiest_site_Å": 3.5, "gap_eV": {"r²SCAN+rVV10": 5.88, "HSE06-D3(BJ)": 6.87}, "band_edges_from_the_vacuum_eV": {"r²SCAN+rVV10": {"highest_filled": -7.08, "lowest_empty": -1.21}, "HSE06-D3(BJ)": {"highest_filled": -7.8, "lowest_empty": -0.93}}, "dipole_e_Å": 0.08}, "binding": {"value": {"quantity": "adsorption energy of the whole precursor, which is negative where it binds", "eV": {"r²SCAN+rVV10": -0.42, "HSE06-D3(BJ)": -0.47, "optB88-vdW": -0.52, "rev-vdW-DF2": -0.33, "ωB97M-V": -0.44}, "agreement": "The slab's 5 methods with dispersion agree on the sign, and span 0.19 eV, or 45% of r²SCAN+rVV10's value."}, "held_by": "no bond or hydrogen bond, going by distances", "shortest_distances_Å": {"its Mo to an inhibitor's H": 3.07}, "height_of_its_Mo_above_the_undisturbed_layer's_highest_heavy_atom_Å": 0.3, "bader_charge_of_the_bound_molecule_e": -0.01, "notes_on_the_results": {"doubts": ["The search met a form of the layer that lies 0.35 eV below the one that it was given, and its energies count from that."]}}, "reactions": [{"sort": "exchange of its Cl with the face's O–H", "equation": "O–H* + MoO₂Cl₂ → O–MoO₂Cl* + HCl"}, {"sort": "an attack at the inhibitor's own O–H", "equation": "[C₈H₁₇O₃P]H* + MoO₂Cl₂ → [C₈H₁₇O₃P]MoOCl₂(OH)*", "outcome": "Its products didn't keep their bonds as DFT relaxed them."}], "rates": {"celsius": [250, 400, 550], "gas_pressure_Pa": 10, "log10_collisions_with_a_site_per_second": [4.2, 4.2, 4.1], "the_whole_molecule": {"vibrations": "estimated", "entropy_of_adsorption_J_per_mol_K_at_400_C_and_1_bar": -163, "desorption": {"log10_rate_constant_per_second": {"r²SCAN+rVV10": ["at once", "at once", "at once"], "rev-vdW-DF2": ["at once", "at once", "at once"], "optB88-vdW": [12.7, "at once", "at once"], "HSE06-D3(BJ)": ["at once", "at once", "at once"], "ωB97M-V": ["at once", "at once", "at once"]}}, "log10_share_of_sites_taken_if_it_did_not_react": {"r²SCAN+rVV10": [-9.6, -10.2, -10.6], "rev-vdW-DF2": [-10.4, -10.9, -11.1], "optB88-vdW": [-8.5, -9.4, -10.0], "HSE06-D3(BJ)": [-9.1, -9.8, -10.3], "ωB97M-V": [-9.4, -10.1, -10.5], "spread": [1.9, 1.5, 1.1]}}, "reactions": [{"equation": "O–H* + MoO₂Cl₂ → O–MoO₂Cl* + HCl"}]}}, "run_times": ["annealing of the layer with the learned potential PET-MAD and D3(BJ), 2 runs (241 to 269 atoms): 1,584 to 1,885 s each on 16 vCPUs (AMD EPYC, Intel Xeon).", "search for the precursor's poses on the layer with the learned potential PET-MAD and D3(BJ), 2 runs (246 to 274 atoms): 1,118 to 3,104 s each on 16 vCPUs (AMD EPYC).", "search for the precursor's reaction in the layer with the learned potential PET-MAD and D3(BJ), 3 runs (246 to 274 atoms): 4,456 to 10,834 s each on 16 vCPUs (AMD EPYC, Intel Xeon).", "r²SCAN+rVV10 relaxation of a molecule in the DFT code, with the learned potential PET-MAD choosing the steps, 2 runs (2 to 5 atoms): 15 to 22 s each on 8 vCPUs (AMD EPYC).", "r²SCAN+rVV10 single point of a molecule in the DFT code, with a search for lower electronic states, 2 runs (2 to 5 atoms): 16 to 33 s each on 8 vCPUs (AMD EPYC).", "r²SCAN+rVV10 relaxation, with the learned potential PET-MAD choosing the steps, 21 runs (241 to 274 atoms): 66 to 540 s each on 16 vCPUs (AMD EPYC, Intel Xeon).", "anneals by molecular dynamics, and relaxations with a learned potential, and not DFT, 6 runs (246 to 274 atoms): 79 to 216 s each on one shared H100.", "r²SCAN+rVV10 single point, with a search for lower electronic states, 15 runs (241 to 274 atoms): 129 to 570 s each on 16 vCPUs (AMD EPYC, Intel Xeon).", "r²SCAN+rVV10 search for a saddle in the DFT code, with the learned potential PET-MAD choosing the steps, 6 runs (246 to 274 atoms): 134 to 811 s each on 16 vCPUs (AMD EPYC, Intel Xeon).", "rev-vdW-DF2 single point, with a search for lower electronic states, 3 runs (241 to 269 atoms): 64 to 204 s each on 16 vCPUs (AMD EPYC, Intel Xeon).", "optB88-vdW single point, with a search for lower electronic states, 3 runs (241 to 269 atoms): 257 to 341 s each on 16 vCPUs (Intel Xeon).", "HSE06-D3(BJ) single point, with a search for lower electronic states, 3 runs (241 to 269 atoms): 420 to 816 s each on 16 vCPUs (Intel Xeon).", "ωB97M-V single point, with a search for lower electronic states, 3 runs (241 to 269 atoms): 1,320 to 1,654 s each on 16 vCPUs (Intel Xeon).", "rev-vdW-DF2 single point of a molecule in the DFT code, with a search for lower electronic states, 2 runs (2 to 5 atoms): 15 to 16 s each on 8 vCPUs (AMD EPYC).", "optB88-vdW single point of a molecule in the DFT code, with a search for lower electronic states, 2 runs (2 to 5 atoms): 11 to 15 s each on 8 vCPUs (AMD EPYC).", "HSE06-D3(BJ) single point of a molecule in the DFT code, with a search for lower electronic states, 2 runs (2 to 5 atoms): 14 to 23 s each on 8 vCPUs (AMD EPYC).", "ωB97M-V single point of a molecule in the DFT code, with a search for lower electronic states, 2 runs (2 to 5 atoms): 35 to 38 s each on 8 vCPUs (AMD EPYC).", "rev-vdW-DF2 single points on 4 structures in the DFT code, with a search for lower electronic states (274 atoms): 796 s on 16 vCPUs (Intel Xeon).", "optB88-vdW single points on 4 structures in the DFT code, with a search for lower electronic states (274 atoms): 463 s on 16 vCPUs (Intel Xeon).", "HSE06-D3(BJ) single points on 4 structures in the DFT code, with a search for lower electronic states (274 atoms): 3,967 s on 16 vCPUs (Intel Xeon).", "a run of the DFT code that needed more memory, 2 runs (246 to 274 atoms): 2,251 to 8,961 s each on 16 vCPUs (AMD EPYC, Intel Xeon).", "ωB97M-V single points on 4 structures in the DFT code, with a search for lower electronic states (274 atoms): 8,710 s on 32 vCPUs (Intel Xeon).", "r²SCAN+rVV10 force constants by finite differences in the DFT code, 4 runs (241 to 274 atoms): 725 to 2,132 s each on 16 vCPUs (AMD EPYC, Intel Xeon).", "r²SCAN+rVV10 force constants by finite differences in the DFT code (5 atoms): 143 s on 8 vCPUs (AMD EPYC).", "r²SCAN+rVV10 held relaxation, with the learned potential PET-MAD choosing the steps (246 atoms): 93 s on 16 vCPUs (AMD EPYC).", "rev-vdW-DF2 single points on 7 structures in the DFT code, with a search for lower electronic states (246 atoms): 756 s on 16 vCPUs (Intel Xeon).", "optB88-vdW single points on 7 structures in the DFT code, with a search for lower electronic states (246 atoms): 661 s on 16 vCPUs (Intel Xeon).", "HSE06-D3(BJ) single points on 7 structures in the DFT code, with a search for lower electronic states (246 atoms): 6,800 s on 16 vCPUs (Intel Xeon).", "ωB97M-V single points on 7 structures in the DFT code, with a search for lower electronic states (246 atoms): 6,169 s on 32 vCPUs (AMD EPYC)."]}